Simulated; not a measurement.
{"formula": "La4BiPTe2", "space_group": "P2/m", "property": "plasma frequency and Fermi velocity", "method": {"name": "r²SCAN+rVV10", "program": "The DFT code and BoltzTraP2 26.3.1", "known_error": "In our tests on 28 metals, its plasma frequencies missed the measured ones by 13% in the median and were mostly too high, most of all in the magnets Fe and FeSn, at 1.7 and 2.6 times the measured."}, "notes": ["BoltzTraP2 interpolated the bands from 612 irreducible k-points. The sums over the Fermi surface are at 300 K, without spin–orbit coupling. The plasma frequency is Drude's, unscreened. All electrons are taken to have one mean free path λ, which isn't calculated. Correlations that make electrons heavier are left out."], "structure": {"cell": {"a": 7.872, "b": 4.49, "c": 7.872, "beta": 109.02}, "sites": [["La", "2m", 0.2249, 0, 0.7255], ["La", "2n", 0.2355, 0.5, 0.2632], ["Bi", "1a", 0, 0, 0], ["P", "1f", 0, 0.5, 0.5], ["Te", "1e", 0.5, 0.5, 0], ["Te", "1g", 0.5, 0, 0.5]], "relaxed_in": "r²SCAN+rVV10", "starting_structure": "a calculated one from the Alexandria database"}, "values": {"plasma_frequency_eV": 3.05, "rms_fermi_velocity_1e5_m_per_s": 5.01, "resistivity_times_mean_free_path_1e-16_ohm_m2": 27.9, "lowest_plasma_frequency_eV": 2.82, "highest_plasma_frequency_eV": 3.17, "resistivity_times_mean_free_path_along_best_axis_1e-16_ohm_m2": 26.2, "resistivity_times_mean_free_path_along_worst_axis_1e-16_ohm_m2": 31.6}, "ground_state": {"method": "r²SCAN+rVV10", "program": "dft", "energy_above_hull_meV_per_atom": 32, "magnetic_order": "none"}, "notes_on_the_results": {"notes": ["The plasma frequency is 3.17 eV along b, 3.15 at 8° from a and 2.82 at 8° from the normal to the ab plane, with a root mean square of 3.05. On their own k-mesh, these sums have 0.47 states per eV and atom at the Fermi level.", "The resistivity times λ is 26.2 × 10⁻¹⁶ Ω m² along b, 26.4 at 6° from a and 31.6 at 6° from the normal to the ab plane, with a harmonic mean of 27.9."]}, "run_times": {"this_property": ["r²SCAN+rVV10 single point with band energies, 5 runs (8 atoms, 168 k-points): from 13 s (bands at 88 k-points) to 31 s (bands at 320 k-points) on 16 vCPUs (AMD EPYC), summing to 1.8 min.", "BoltzTraP2, band interpolation and Boltzmann transport, 3 runs (8 atoms, 4 bands): from 2 s (88 irreducible k-points) to 3 s (612 irreducible k-points) on 4 vCPUs (AMD EPYC), summing to 7 s.", "Together these used 29 vCPU-minutes."]}}